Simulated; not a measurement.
{"formula": "Bi4MgO8", "space_group": "P1", "property": "spin–orbit splittings at the band edges", "method": {"name": "r²SCAN with spin–orbit coupling", "program": "dft", "known_error": "In our tests on 11 semiconductors with no atom heavier than tellurium, r²SCAN's split-off energies were typically 5% under the measured ones (in Carrier and Wei, arXiv:cond-mat/0403409), while its gaps are usually too narrow, and its spin splittings have had only one test against measurement (Sakano et al., arXiv:1205.3005)."}, "notes": ["The bands, and so the gap, were made self-consistent with spin–orbit coupling, with no atom moved.", "Coordinates of k are in the reciprocal axes of the conventional cell.", "The remaining notes are on the crystal's structure and ground state.", "The gap in r²SCAN is typically 20 to 30% too narrow, by our tests."], "caution": "The crystal's structure or ground state is in some doubt; see the notes after the results.", "values": {"r²SCAN_gap_without_the_coupling_eV": 1.5, "r²SCAN_gap_with_the_coupling_eV": 1.45, "valence_top_at": "near k = (−0.2, 0.04, 0.44)", "conduction_bottom_at": "near k = (0.14, 0.07, 0.4)", "valence_spin_splitting_meV": 32, "conduction_spin_splitting_meV": 36}, "structure": {"cell": {"a": 5.727, "b": 6.18, "c": 6.468, "alpha": 107.2, "beta": 89.02, "gamma": 111.44}, "sites": [["Bi", "1a", 0, 0, 0], ["Bi", "1a", 0.2276, 0.4653, 0.6686], ["Bi", "1a", 0.4481, 0.9224, 0.2748], ["Bi", "1a", 0.7854, 0.5751, 0.418], ["Mg", "1a", 0.6563, 0.3473, 0.9085], ["O", "1a", 0.2316, 0.7715, 0.9631], ["O", "1a", 0.1725, 0.678, 0.4337], ["O", "1a", 0.2148, 0.144, 0.3088], ["O", "1a", 0.2825, 0.2472, 0.8786], ["O", "1a", 0.7888, 0.8629, 0.7025], ["O", "1a", 0.7382, 0.7039, 0.0953], ["O", "1a", 0.8313, 0.3641, 0.6438], ["O", "1a", 0.7713, 0.2083, 0.1083]], "relaxed_in": "r²SCAN", "starting_structure": "a calculated one from the Materials Project"}, "ground_state": {"method": "r²SCAN", "program": "dft", "energy_above_hull_meV_per_atom": 101, "magnetic_order": "none"}, "notes_on_the_results": {"notes": ["Without the coupling, neither edge is a threefold level that lies clear of the other bands, so no split-off energy is given.", "Spins at the valence edge: the band's two branches lie 32 meV apart, with their spins roughly along [0 3 −2]. The edge is a valley away from the k-points at which time reversal makes them meet, so it has no linear coefficient. Of such points the band comes nearest to the edge at the zone-boundary point k = (0, 0, 0.5), 33 meV lower, near which its branches part by 2αk, with α of 0.27 eV Å roughly along [1 2 3] and next to nothing across it.", "Spins at the conduction edge: the band's two branches lie 36 meV apart, with their spins along [2 1 2]. The edge is a valley away from the k-points at which time reversal makes them meet, so it has no linear coefficient. Of such points the band comes nearest to the edge at the zone-boundary point k = (0, 0, 0.5), 36 meV higher, near which its branches part by 2αk, with α of 0.20 eV Å roughly along [0 1 2], 0.14 roughly along [1 3 −1], and next to nothing at right angles to both.", "The remaining notes are on the crystal's structure and ground state.", "The crystal's relaxation moved far from the starting structure.", "Another structure of this formula, one from the Materials Project in space group P-1, lies 12 meV per atom below the crystal."]}, "run_times": {"this_property": ["r²SCAN+SOC single point with band energies (13 atoms, 48 k-points, with a search for the band edges over many further k-points): 51 s on 16 vCPUs (AMD EPYC)."]}}